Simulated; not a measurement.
{"formula": "Y4Ni3Al", "space_group": "Pmm2", "property": "surface energy and work function", "of": {"face": "(0 0 1)", "terminations": ["Y, with Al at 0.88 Å beneath it as cut", "Y, with Ni at 0.69 Å, Ni at 2.05 Å, Y at 2.74 Å and Y at 4.91 Å beneath it as cut"]}, "method": {"name": "r²SCAN on a slab", "program": "dft", "known_error": "In our r²SCAN tests, work functions were 0.2 eV too low on average and up to 0.7 (37 faces of 16 crystals), and five elements' mean surface energies within 21% of measurement; compounds' are untested."}, "notes": ["The slab has no spin, so any moment that Ni would take up at the face is left out.", "The surface stress is rough: in our test on one face of a metal, it went from 0.8 to 1.9 N/m with the mesh and the thickness.", "The cut breaks 24.5 Y–Y (3.70 Å), 6.1 Y–Al (3.22 Å) and 6.1 Y–Ni (3.02 Å) bonds per nm², for the two new faces together.", "The slab's two sides differ, so its energy and stress are their means, and any pair of numbers is in the order of the terminations.", "The slab is bare and stoichiometric. A learned potential (PET-OMat) chose its cut and starting positions, from which r²SCAN relaxed it, with its middle held. A reconstruction may have been missed, and no other thickness was tried."], "structure": {"cell": {"a": 3.795, "b": 4.3, "c": 10.414}, "sites": [["Y", "1a", 0, 0, 0], ["Y", "1b", 0, 0.5, 0.3045], ["Y", "1c", 0.5, 0, 0.5129], ["Y", "1d", 0.5, 0.5, 0.7757], ["Ni", "1a", 0, 0, 0.7096], ["Ni", "1b", 0, 0.5, 0.5788], ["Ni", "1c", 0.5, 0, 0.2162], ["Al", "1d", 0.5, 0.5, 0.0845]], "relaxed_in": "r²SCAN", "starting_structure": "a calculated one from the Alexandria database", "slab": {"atoms": 16, "thickness_A": 20.8, "surface_cell": {"a": 3.8, "b": 4.3, "gamma": 90.0}}}, "values": {"mean_surface_energy_J_per_m2": 0.9, "work_function_eV": [3.27, 2.78], "mean_tensile_surface_stress_averaged_over_directions_N_per_m": 0.7, "outer_atoms_move_out_from_slab_middle_A": [{"Y": -0.12}, {"Y": -0.04}]}, "ground_state": {"method": "r²SCAN", "program": "dft", "energy_above_hull_meV_per_atom": 58, "magnetic_order": "none"}, "notes_on_the_results": {"notes": ["Another cut of this face gives 0.96 J/m², as the mean of its two sides."]}, "run_times": {"this_property": ["The learned potential PET-OMat, first guess at the structure, which DFT may not use (8 atoms): 10 s on 4 vCPUs (Intel Xeon).", "The learned potential PET-OMat, screening and relaxations of candidate slabs, 3 runs (at most 112 atoms): from 32 s (1 face) to 3.7 min (12 faces) on 16 vCPUs (AMD EPYC), summing to 5.0 min.", "r²SCAN relaxation in a fixed cell, 5 runs (cell with vacuum): from 28 s (16 atoms, 90 k-points, 5 steps) to 2.3 min (24 atoms, 40 k-points, 6 steps) on 16 vCPUs, summing to 5.1 min.", "r²SCAN single point, 8 runs: from 17 s (8 atoms, 1,365 k-points) to 55 s (8 atoms, 1,275 k-points) on 16 vCPUs, summing to 4.8 min.", "Together these used 4.0 vCPU-hours.", "These runs were for 5 cuts of its faces together."]}}